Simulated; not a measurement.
{"step": "TiCp2* → Ti(Cp)* + (Cp)*", "abbreviations": {"Cp": "cyclopentadienyl, C5H5"}, "face": "TiSi(210)", "about": "Part of a network of reactions for the thermal atomic layer deposition of TiSi on itself. The slab was cut from the crystal at rev-vdW-DF2's lattice (a = 6.520, b = 3.632, c = 4.994 Å), and is 8.2 Å thick, with its lowest 56% of atoms held and Si outermost. In rev-vdW-DF2 it had the lowest surface energy of 38 endings of 9 low-index faces that aren't polar, each in its smallest cell, at chemical potentials midway between those of the film's equilibria with its two neighbouring solids. In rev-vdW-DF2's tests of this slab with Cl, CO and an adatom, a finer k-mesh than the energies' moved an energy of adsorption by up to 0.005 eV (0.3%), a wider cell (where the site was the same) by 0.006 eV (0.4%), and more held layers by 0.03 eV (1.6%), where the percentages are of those energies' mean size.", "method": "Plane-wave PAW DFT in our DFT code. rev-vdW-DF2 made the structures and vibrations, from starts that learned potentials proposed, and r²SCAN+rVV10, optB88-vdW and RPBE are single points on those structures. optB88-vdW is close kin to rev-vdW-DF2, so their agreement shows little, and RPBE has no dispersion, so it binds large fragments too weakly. A star marks what is adsorbed. Each fragment is alone in its cell on a clean face, where a film that grows is crowded and rough. Energies are electronic, with no zero-point energy unless they say so. The slab is Ti64Si64, with its lowest 72 atoms held, in a cell of 1.95 nm² by 27.5 Å, with a dipole correction. Its k-mesh is 2×2 shifted for structures and 2×2 shifted for energies, which are extrapolated from a Gaussian smearing of 0.2 eV. Each energy had a search for lower electronic states. rev-vdW-DF2's also tested for a magnet, and the other methods have spin only where it found one. Wavenumbers are with the slab held still, so by the reduced mass the stretch of a bond to one of its atoms is too low, by up to about half where that atom is much the lighter. Reactants and products are each at their lowest found, and apart, from runs that aren't among those timed here. Atoms count as bonded within 1.22 times the sum of their covalent radii plus 0.1 Å, and hollows of different stacking aren't told apart.", "search": "The learned potential PET-MAD began 32 scans, and refined the lowest, which it also tried at 24 other places. Another learned potential climbed from 32 copies of the lowest tops. DFT tried 3 of the lowest paths, and a lower one may exist. Moves between sites and conformers are taken to be faster than the step. One calculator jumped between all these structures, which is the likely cause of any warning on its trajectory's energy.", "known_errors": ["Against 15 barriers of small molecules on Ru, Rh, Ir and NiAl, derived from measurements (three are those of functionals that match molecular beams, one of them RPBE), the mean absolute error was 0.41 eV (46% of the mean size) in rev-vdW-DF2, 0.50 (55%) in r²SCAN+rVV10, 0.35 (39%) in optB88-vdW and 0.16 (18%) in RPBE. On average rev-vdW-DF2 put the 7 from the gas 0.56 eV (77%) too low, the 5 splittings on the surface 0.29 eV (31%) too low and the 3 recombinations 0.28 eV (22%) too high. In rev-vdW-DF2, 29 differences between them of over 0.2 eV (0.87 on average) were 58% off, and 86% had the right sign. So rev-vdW-DF2 missed our pass mark (0.2 eV and 25%, with differences under 50% off and 85% right in sign). RPBE met it. Trends between faces are barely tested. No measured case had a halogen, a precursor or a large ligand, or was on Mo or a silicide.", "In all 26 whole reactions that were checked against tabulated enthalpies (of metal halides, carbonyls and RuO₄), all four methods put the way from the gaseous precursor to the film too far uphill, by a mean 1.6 to 1.9 eV a molecule (47% to 57% of the mean size). Their spread doesn't show this error, and how it's shared among the steps is unknown.", "A random 162 steps were searched again on PET-MAD alone, about three times as hard and from another seed. In rev-vdW-DF2 its top was over 0.1 eV lower (about 14% of a typical barrier) in 24, and that much higher in 11. Only 10 of the lower ones were converged saddles that lead to the products, and those were at most 0.5 eV lower.", "As a test of the program alone, VASP made r²SCAN+rVV10 single points on the same structures for 1099 steps of smaller fragments without spin. Its barriers differed from our DFT code's by a mean 0.004 eV (0.6% of their mean size), and by at most 0.03."], "outcome": "The top is a saddle that was converged on DFT's forces, with a negative curvature along its mode. DFT relaxations from its two sides gave the structures before and after it. Those could stop at 0.05 eV/Å, so either may be a shelf and no true minimum. It's the highest point of a path of several stages, not all of which DFT followed. The reactants are still whole on both sides of this saddle, so it only changes how they're bound. A further search went on from there towards the products, and its top lies 0.06 eV lower in rev-vdW-DF2.", "top_above_the_reactants_eV": {"rev-vdW-DF2": 0.75, "r²SCAN+rVV10": 0.83, "optB88-vdW": 0.68, "RPBE": 0.54, "range": "0.29 eV, 41% of their mean size (0.15 eV without RPBE)"}, "reaction_energy_eV": {"rev-vdW-DF2": -0.19, "r²SCAN+rVV10": -0.2, "optB88-vdW": -0.22, "RPBE": -0.49, "range": "0.30 eV, 109% of their mean size (0.03 eV without RPBE)", "signs": "agree"}, "rates": {"about": "By transition-state theory, at kT/h over the highest in free energy of the top and the two sides, with no tunnelling, diffusion or count of equivalent paths. Where two fragments meet, a constant is per site, and is to be multiplied by both coverages. The adsorbate's atoms vibrate harmonically on a rigid slab, with imaginary modes and those under 50 cm⁻¹ raised to that, which understates the entropy of what is loosely bound.", "°C": [200, 300, 400], "forward": {"rev-vdW-DF2_zero_point_change_to_the_top_eV": -0.02, "rev-vdW-DF2_prefactor_over_the_top_at_300_°C_per_s": "2.1e+13", "log10_rate_constant_per_s": {"rev-vdW-DF2": [5.5, 6.9, 7.9], "r²SCAN+rVV10": [4.7, 6.2, 7.3], "optB88-vdW": [6.3, 7.5, 8.4], "RPBE": [7.7, 8.7, 9.4], "range": [3.0, 2.5, 2.1], "range_without_RPBE": [1.6, 1.3, 1.1]}}, "backward": {"rev-vdW-DF2_zero_point_change_to_the_top_eV": -0.04, "rev-vdW-DF2_prefactor_over_the_top_at_300_°C_per_s": "2.6e+12", "log10_rate_constant_per_s": {"rev-vdW-DF2": [2.8, 4.5, 5.7], "r²SCAN+rVV10": [1.8, 3.7, 5.0], "optB88-vdW": [3.2, 4.8, 6.0], "RPBE": [1.8, 3.7, 5.0], "range": [1.4, 1.1, 1.0], "range_without_RPBE": [1.4, 1.1, 1.0]}}}, "in_rev-vdW-DF2": {"apart": {"TiCp2*": "Ti to 2 Si and 3 Ti; C to 1 Ti (×6); H to 1 Ti", "Ti(Cp)*": "Ti to 2 Si and 3 Ti", "(Cp)*": "C to 1 Ti (×5)"}, "along_the_path": {"before": {"eV_against_the_top_on_the_structures_mesh": -0.48, "parting_Ti1–C14_Å": 2.4, "bonded": "Ti to 1 Si; C to 1 Ti; H to 1 Ti"}, "top": {"eV_against_the_top_on_the_structures_mesh": 0.0, "parting_Ti1–C14_Å": 2.36, "bonded": "Ti to 1 Si and 1 Ti; C to 1 Ti (×2); H to 1 Ti"}, "after": {"eV_against_the_top_on_the_structures_mesh": -0.19, "parting_Ti1–C14_Å": 2.32, "bonded": "Ti to 2 Si and 2 Ti; C to 1 Ti (×2)"}}, "at_the_top": {"bonds_to_the_slab_Å": {"Ti1–Si(s)": [2.73], "Ti1–Ti(s)": [2.98], "C6–Ti(s)": [2.47], "C14–Ti(s)": [2.54], "H15–Ti(s)": [2.0]}, "own_bonds_Å": {"Ti1–C2": 2.34, "C2–C4": 1.42, "C4–C6": 1.41, "C6–C8": 1.42, "Ti1–C10": 2.39, "C2–C10": 1.44, "C8–C10": 1.41, "Ti1–C12": 2.4, "Ti1–C14": 2.36, "C12–C14": 1.43, "Ti1–C16": 2.41, "C14–C16": 1.43, "Ti1–C18": 2.43, "C16–C18": 1.41, "Ti1–C20": 2.46, "C12–C20": 1.4, "C18–C20": 1.42}, "bader_charge_e": 0.25, "bader_charges_e": {"Ti1": 1.35, "C2": -0.21, "C4": -0.09, "C6": -0.22, "C8": -0.07, "C10": -0.17, "C12": -0.14, "C14": -0.28, "C16": -0.14, "C18": -0.12, "C20": -0.09}, "work_function_eV": {"clean": 4.58, "with_it": 3.92}, "d_band_centre_of_the_bonded_atoms_when_clean_eV": 1.03, "largest_move_of_a_slab_atom_Å": 0.16, "wavenumbers_cm-1": "77i 54 54 81 96 123 132 150 168 195 227 260 266 299 325 574 575 581 587 735 758 772 784 798 805 813 819 821 854 864 887 897 911 978 980 993 1038 1051 1062 1068 1097 1117 1169 1217 1236 1324 1338 1347 1386 1405 1415 1419 1436 2714 2876 3115 3122 3129 3131 3136 3137 3149 3172", "structure_Å": "Ti1 0.00 0.00 1.99; C2 -1.40 -1.19 3.44; H3 -2.03 -0.50 3.98; C4 -1.88 -2.11 2.47; H5 -2.89 -2.14 2.07; C6 -0.86 -3.04 2.18; H7 -1.02 -4.03 1.71; C8 0.28 -2.69 2.96; H9 1.24 -3.22 2.96; C10 -0.05 -1.59 3.77; H11 0.54 -1.25 4.61; C12 -0.48 2.06 3.13; H13 -1.49 2.45 3.15; C14 0.49 2.31 2.11; H15 0.50 3.28 1.55; C16 1.70 1.63 2.48; H17 2.64 1.66 1.94; C18 1.45 0.95 3.69; H19 2.17 0.32 4.21; C20 0.12 1.24 4.11; H21 -0.36 0.86 5.00; Ti(s) -0.96 -0.08 -0.83; Si(s) 1.32 -1.46 0.10; Ti(s) -0.61 -3.13 -0.27; Ti(s) 0.14 2.81 -0.36"}}, "notes": ["Whatever has over nine atoms other than H is in a wider cell than the rest. Each energy is taken against its own cell's clean slab."], "doubts": ["Some of these results are doubtful; see the notes after them."], "notes_on_the_results": {"doubts": ["TiCp2* moves an atom of the slab by 0.76 Å, so it doesn't simply lie on the face as that was cut."]}, "run_times": ["a search for a fragment's poses with the learned potential PET-MAD (149 atoms): 1,267 s on 16 vCPUs (Intel Xeon).", "a search for a step's saddles with the learned potential PET-MAD, 2 runs (149 atoms): 4,215 to 5,863 s each on 16 vCPUs (AMD EPYC, Intel Xeon).", "rev-vdW-DF2 search for a saddle and its ends in our DFT code, with the learned potential PET-MAD choosing the steps, 2 runs (149 atoms): 3,059 to 5,095 s each on 16 vCPUs (AMD EPYC).", "rev-vdW-DF2 relaxation of a slab in our DFT code (128 atoms): 98 s on 16 vCPUs (AMD EPYC).", "rev-vdW-DF2 single point on a slab in our DFT code, with a search for lower electronic states, 3 runs (128 to 149 atoms): 168 to 1,472 s each on 16 vCPUs (AMD EPYC, Intel Xeon).", "r²SCAN+rVV10 single point on a slab in our DFT code, with a search for lower electronic states, 2 runs (128 to 149 atoms): 363 to 433 s each on 16 vCPUs (Intel Xeon).", "optB88-vdW single point on a slab in our DFT code, with a search for lower electronic states, 2 runs (128 to 149 atoms): 115 to 154 s each on 16 vCPUs (AMD EPYC, Intel Xeon).", "RPBE single point on a slab in our DFT code, with a search for lower electronic states, 2 runs (128 to 149 atoms): 49 to 73 s each on 16 vCPUs (AMD EPYC).", "searches for saddles and their ends with a learned potential, and not DFT (149 atoms): 34 s on one shared H100.", "rev-vdW-DF2 force constants of an adsorbate by finite differences in our DFT code (149 atoms): 3,034 s on 16 vCPUs (AMD EPYC).", "a run of our DFT code that needed more memory, 3 runs (149 atoms): 797 to 1,659 s each on 16 vCPUs (AMD EPYC).", "rev-vdW-DF2 force constants of an adsorbate by finite differences in our DFT code, 3 runs (149 atoms): 1,302 to 1,621 s each on 32 vCPUs (AMD EPYC)."]}